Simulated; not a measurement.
{"film": "amorphous Ga–Zn oxide (Ga:Zn = 1:1)", "defect": "none", "method": "Plane-wave PAW DFT in VASP 6.6.1, with the potentials In_d, Ga_d_GW, Zn, O and H, at 450 eV, in a periodic amorphous cell of about 72 metal atoms, made self-consistent at the one k-point (¼, ¼, ¼). Each run begins with a rough one in PBEsol, which in a charged cell gives a BRMIX warning, as it starts from neutral atoms. Every run is a single point at a structure that r²SCAN relaxed in our DFT code, in a cell that a learned potential had quenched. r²SCAN and LAK are meta-GGAs, and HSE06 is a screened hybrid. A shift is a core electron's binding energy, as XPS sees it, less its element's mean in the perfect cell. An initial-state shift has no hole, and is that of the depth of r²SCAN's 1s level, for the metals too. A shift with the hole comes from the cost in total energy of taking an electron from one atom's O 1s, In 3d, Ga 2p or Zn 2p shell and out of the cell, while the valence electrons relax, without spin, and the atoms and the other core electrons are held. That cost less the 1s level's depth is set against its mean over eight O, or two atoms of that metal, drawn at random from the perfect cell, and the difference is added to the initial-state shift. So a cell's drawn atoms of one element have the same mean shift in every method, and the methods' agreement on the metals is partly by construction. The crystals were relaxed in r²SCAN in VASP, and then run likewise. In, Ga and Zn count as bonded to O within 2.65, 2.35 and 2.5 Å, and to H within 2.45, 2.2 and 2.25, and H to O within 1.3.", "film's_making": "The film is modelled by 8 cubic, periodic and stoichiometric cells of 162 atoms, with no surface and no hydrogen of their own. A learned potential cooled each from a melt, at 10 K/ps from 1,900 to 700 K, at no pressure. r²SCAN relaxed the cells to zero pressure, though a cube keeps a shear stress of about 1 GPa, and aged them: it put a vacancy (neutral, and +2) or a proton at each O, or a hydride beside each metal atom, relaxed, undid that and relaxed again, and kept any form that was over 0.04 eV lower with no O–O or metal–metal bond. A wider search can still find lower ones. A sputtered or ALD film isn't made so, and its structure may differ.", "known_errors": "An initial-state shift can have the wrong sign beside a defect: in our first 450 or so defects, r²SCAN's hole added 0.4 to 1.0 eV at a hydroxyl, and took 0.3 to 1.0 eV from a metal with trapped electrons, 0.2 ± 0.1 from a hydride's metal and 0.1 ± 0.2 from an O beside a vacancy. Beside a charged defect that was alone, with no free carriers, the shifts would be roughly 0.2 eV higher for each positive charge and lower for each negative one, which can be 100% of them, and that isn't added. The few drawn atoms leave the zero of the shifts with a hole unsure by about 0.04 eV, or 8% of a shift of 0.5 eV. In five defects' cells, a cutoff of 600 eV or four k-points moved r²SCAN's shifts by at most 0.01 eV, or 2% of their mean size. Between gases, such shifts were within about 5% of those of PySCF with all electrons, though each metal had only two or three gases. No larger cell was tried, and no second code has repeated a film.", "lab_check": "Against hydroxyls' measured O 1s shifts in eight crystalline hydroxides and oxyhydroxides, r²SCAN's were 14% (0.16 eV) off on average, mostly too small, which passes our bar of 25%. LAK's and HSE06's were 12% off. In amorphous InGaZnO₄, ZnGa₂O₄ and ZnAl₂O₄, seven separations of O 1s from a metal's line, less the same in that metal's own oxide, were 92% (0.23 eV) off in r²SCAN, which misses that bar, though the sources themselves scatter by 0.1 to 0.3 eV. The shifts of metal–metal bonds in GaSe and InSe had the right sign and were 33% too small, but are too few for a test. No shift at a vacancy or a hydride was checked.", "series": "XPS shifts: perfect cells of amorphous Ga–Zn oxide (Ga:Zn = 1:1)", "cell": {"name": "cell 4", "atoms": "Ga36 Zn36 O90", "side_Å": 12.64, "film's_density_g/cm³": 5.17}, "atoms": [{"line": "Ga 2p of atom 4", "neighbours": "O at 1.81, 1.81, 1.94 and 1.99 Å; nearest metal Zn at 2.95 Å", "initial-state_shift_in_r²SCAN_eV": 0.41, "shift_with_the_hole_eV": {"r²SCAN": 0.37, "LAK": 0.39, "HSE06": 0.39}}, {"line": "Ga 2p of atom 22", "neighbours": "O at 1.79, 1.83, 1.90 and 1.93 Å; nearest metal Ga at 2.91 Å", "initial-state_shift_in_r²SCAN_eV": -0.04, "shift_with_the_hole_eV": {"r²SCAN": -0.01, "LAK": -0.02, "HSE06": -0.02}}, {"line": "Zn 2p of atom 51", "neighbours": "O at 1.98, 1.98, 2.00, 2.15 and 2.25 Å; nearest metal Zn at 2.77 Å", "initial-state_shift_in_r²SCAN_eV": -0.22, "shift_with_the_hole_eV": {"r²SCAN": -0.23, "LAK": -0.22, "HSE06": -0.28}}, {"line": "Zn 2p of atom 59", "neighbours": "O at 1.91, 1.92, 2.11 and 2.11 Å; nearest metal Ga at 2.77 Å", "initial-state_shift_in_r²SCAN_eV": 1.06, "shift_with_the_hole_eV": {"r²SCAN": 1.06, "LAK": 1.05, "HSE06": 1.11}}, {"line": "O 1s of atom 74", "neighbours_(and_how_many_O_each_metal_has)": "Ga at 1.84 Å (4 O), Ga at 1.85 Å (4 O), Ga at 2.01 Å (5 O)", "initial-state_shift_in_r²SCAN_eV": 0.28, "shift_with_the_hole_eV": {"r²SCAN": 0.39, "LAK": 0.43, "HSE06": 0.43}}, {"line": "O 1s of atom 102", "neighbours_(and_how_many_O_each_metal_has)": "Ga at 1.99 Å (5 O), Zn at 2.00 Å (6 O), Zn at 2.04 Å (4 O), Ga at 2.05 Å (5 O)", "initial-state_shift_in_r²SCAN_eV": -0.85, "shift_with_the_hole_eV": {"r²SCAN": -1.04, "LAK": -1.07, "HSE06": -1.07}}, {"line": "O 1s of atom 106", "neighbours_(and_how_many_O_each_metal_has)": "Ga at 1.84 Å (4 O), Zn at 1.90 Å (4 O), Zn at 1.92 Å (5 O)", "initial-state_shift_in_r²SCAN_eV": -0.08, "shift_with_the_hole_eV": {"r²SCAN": -0.03, "LAK": -0.02, "HSE06": -0.04}}, {"line": "O 1s of atom 121", "neighbours_(and_how_many_O_each_metal_has)": "Ga at 1.81 Å (4 O), Zn at 1.92 Å (4 O), Ga at 1.95 Å (5 O)", "initial-state_shift_in_r²SCAN_eV": -0.1, "shift_with_the_hole_eV": {"r²SCAN": -0.02, "LAK": -0.01, "HSE06": 0.0}}, {"line": "O 1s of atom 123", "neighbours_(and_how_many_O_each_metal_has)": "Ga at 1.88 Å (5 O), Zn at 1.91 Å (4 O), Zn at 1.98 Å (5 O), Zn at 2.34 Å (5 O)", "initial-state_shift_in_r²SCAN_eV": -0.19, "shift_with_the_hole_eV": {"r²SCAN": -0.31, "LAK": -0.34, "HSE06": -0.33}}, {"line": "O 1s of atom 136", "neighbours_(and_how_many_O_each_metal_has)": "Ga at 1.80 Å (4 O), Ga at 1.88 Å (4 O), Zn at 1.95 Å (5 O)", "initial-state_shift_in_r²SCAN_eV": -0.05, "shift_with_the_hole_eV": {"r²SCAN": 0.06, "LAK": 0.06, "HSE06": 0.06}}, {"line": "O 1s of atom 142", "neighbours_(and_how_many_O_each_metal_has)": "Ga at 1.85 Å (4 O), Ga at 1.85 Å (4 O), Zn at 2.21 Å (4 O), Zn at 2.36 Å (5 O)", "initial-state_shift_in_r²SCAN_eV": 0.1, "shift_with_the_hole_eV": {"r²SCAN": 0.09, "LAK": 0.1, "HSE06": 0.12}}, {"line": "O 1s of atom 154", "neighbours_(and_how_many_O_each_metal_has)": "Ga at 1.79 Å (4 O), Zn at 1.96 Å (4 O), Zn at 1.99 Å (4 O)", "initial-state_shift_in_r²SCAN_eV": -0.53, "shift_with_the_hole_eV": {"r²SCAN": -0.56, "LAK": -0.55, "HSE06": -0.58}}], "initial-state_shifts_of_all_its_atoms_in_r²SCAN_eV": {"Ga": {"atoms": 36, "standard_deviation": 0.22, "least": -0.44, "most": 0.44, "mean_by_neighbours,_where_three_or_more_have_them": {"the 28 with 4 O": 0.01, "the 8 with 5 O": -0.04}}, "Zn": {"atoms": 36, "standard_deviation": 0.34, "least": -0.63, "most": 1.06, "mean_by_neighbours,_where_three_or_more_have_them": {"the 27 with 4 O": 0.05, "the 8 with 5 O": -0.09}}, "O": {"atoms": 90, "standard_deviation": 0.4, "least": -0.87, "most": 1.13, "mean_by_neighbours,_where_three_or_more_have_them": {"the 31 with Ga2Zn": -0.08, "the 17 with Ga2Zn2": 0.35, "the 6 with Ga3": 0.3, "the 3 with Ga3Zn": 0.12, "the 17 with GaZn2": -0.36, "the 12 with GaZn3": 0.17, "the 4 with Zn4": -0.42}}}, "mean_binding_energy_of_O_1s_less_a_metal_line's,_less_the_same_in_its_crystalline_oxide_eV": {"Ga 2p, against β-Ga₂O₃": {"r²SCAN": -0.09, "LAK": -0.09, "HSE06": -0.13}, "Zn 2p, against ZnO": {"r²SCAN": -0.14, "LAK": -0.14, "HSE06": -0.14}}, "mean_seconds_for_one_hole_on_16_vCPUs,_with_the_last_two_starting_from_r²SCAN's_orbitals": {"the start in PBEsol": 244, "r²SCAN": 296, "LAK": 308, "HSE06": 2663}, "run_times": ["r²SCAN ground state, with core levels and field gradients, in VASP (162 atoms): 352 s on 16 vCPUs (AMD EPYC).", "single points with a core hole in r²SCAN, then LAK, then HSE06, in VASP, 12 runs (162 atoms): 2,707 to 5,196 s each on 16 vCPUs (AMD EPYC, Intel Xeon).", "LAK ground state, with core levels and field gradients, in VASP (162 atoms): 723 s on 16 vCPUs (AMD EPYC).", "HSE06 ground state, with core levels and field gradients, in VASP (162 atoms): 3,401 s on 16 vCPUs (AMD EPYC)."]}